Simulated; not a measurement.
{"formula": "NbMnGe", "space_group": "P-62m", "property": "surface energy and work function", "of": {"face": "(1 0 -1 0)", "terminations": ["half a plane of Mn, with Ge at 0.47 Å beneath it as cut", "half a plane of Mn, with NbMnGe at 1.46 Å beneath it as cut"]}, "method": {"name": "r²SCAN on a slab", "program": "dft", "known_error": "In our r²SCAN tests on four faces of Fe and Ni, work functions were 0.25 to 1.0 eV too low, and Fe's mean surface energy matched measurement; other magnets' are untested."}, "notes": ["The slab was started in the crystal's magnetic order, and no other was tried at the face.", "The surface stress is rough: in our test on one face of a metal, it went from 0.8 to 1.9 N/m with the mesh and the thickness.", "The moments are sizes, for each element's outermost atoms, however deep those lie. Each is within a sphere whose radius is about 0.4 of its atom's shortest bond, so a change in that bond at the face changes the value by that alone.", "The cut leaves half of one plane on each side, and a face that ends in a whole plane can have very different values.", "The cut breaks 20.8 Nb–Mn (2.89 to 3.02 Å), 12.5 Mn–Ge (2.46 to 2.55 Å), 12.5 Nb–Ge (2.70 to 2.73 Å), 8.3 Nb–Nb (3.45 to 3.50 Å) and 4.2 Mn–Mn (2.89 to 2.92 Å) bonds per nm², for the two new faces together.", "The slab's two sides differ, so its energy and stress are their means, and any pair of numbers is in the order of the terminations.", "The slab is bare and stoichiometric. A learned potential (PET-OMat) chose its cut and starting positions, from which r²SCAN relaxed it, with its middle held. A reconstruction may have been missed, and no other thickness was tried.", "The remaining notes are on the crystal's structure and ground state.", "A non-collinear magnetic order, of which none was calculated, may be lower.", "r²SCAN can give a metal moments that are too large, or that the real one lacks, and can choose the wrong order.", "r²SCAN's large moments on Mn made several metals' volumes over 5% too large in our tests."], "caution": "The crystal's structure or ground state is in some doubt; see the notes after the results.", "values": {"mean_surface_energy_J_per_m2": 2.04, "work_function_eV": [4.17, 4.08], "mean_tensile_surface_stress_averaged_over_directions_N_per_m": 1.7, "outer_atoms_move_out_from_slab_middle_A": [{"Mn": 0.06}, {"Mn": 0.02}], "moment_within_spheres_of_topmost_atoms_μB": [{"Mn": 4.06}, {"Mn": 4.18}], "their_moment_within_spheres_in_the_crystal_μB": [{"Mn": 3.28}, {"Mn": 3.28}]}, "structure": {"cell": {"a": 6.649, "c": 3.618}, "sites": [["Nb", "3f", 0.4113, 0, 0], ["Mn", "3g", 0.7486, 0, 0.5], ["Ge", "1a", 0, 0, 0], ["Ge", "2d", "1/3", "2/3", 0.5]], "relaxed_in": "r²SCAN", "starting_structure": "a measured one from the Crystallography Open Database", "slab": {"atoms": 36, "thickness_A": 11.5, "surface_cell": {"a": 3.62, "b": 13.28, "gamma": 90.0}}}, "ground_state": {"method": "r²SCAN", "program": "dft", "energy_above_hull_meV_per_atom": 0, "magnetic_order": "antiferromagnetic"}, "notes_on_the_results": {"notes": ["Another cut of this face gives 2.05 J/m², as the mean of its two sides.", "The remaining notes are on the crystal's structure and ground state.", "In its magnetic order, a distortion shifts atoms by up to 0.02 Å, which is averaged out in the structure that is given."]}, "run_times": {"this_property": ["The learned potential PET-OMat, first guess at the structure, which DFT may not use (18 atoms): 11 s on 4 vCPUs (Intel Xeon).", "The learned potential PET-OMat, screening and relaxations of candidate slabs, 3 runs (at most 96 atoms): from 47 s (1 face) to 3.0 min (8 faces) on 16 vCPUs, summing to 4.7 min.", "r²SCAN relaxation in a fixed cell (90 atoms, 16 k-points, spin-polarised, cell with vacuum, 6 steps): 15 s on one H100 GPU.", "r²SCAN relaxation in a fixed cell, 3 runs (spin-polarised, cell with vacuum): from 2.5 min (18 atoms, 60 k-points, 5 steps) to 5.3 min (54 atoms, 24 k-points, 6 steps) on 16 vCPUs (AMD EPYC), summing to 11 min.", "r²SCAN single point (90 atoms, 30 k-points, spin-polarised, cell with vacuum): 11 s on one H100 GPU.", "r²SCAN single point (18 atoms, 810 k-points, spin-polarised): 5.4 min on 4 vCPUs (Intel Xeon 6975P-C).", "r²SCAN single point, 6 runs (spin-polarised): from 70 s (18 atoms, 810 k-points) to 5.8 min (54 atoms, 45 k-points, cell with vacuum) on 16 vCPUs (AMD EPYC), summing to 16 min.", "Together these used 8.8 vCPU-hours and 26 s of an H100.", "These runs were for 4 cuts of its faces together."]}}